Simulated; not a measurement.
{"formula": "BaMg4Ag2Zn", "space_group": "R-3m", "property": "plasma frequency and Fermi velocity", "method": {"name": "r²SCAN", "program": "The DFT code and BoltzTraP2 26.3.1", "known_error": "In our tests on 28 metals, its plasma frequencies missed the measured ones by 13% in the median and were mostly too high, most of all in the magnets Fe and FeSn, at 1.7 and 2.6 times the measured."}, "notes": ["BoltzTraP2 interpolated the bands from 1169 irreducible k-points. The sums over the Fermi surface are at 300 K, without spin–orbit coupling. The plasma frequency is Drude's, unscreened. All electrons are taken to have one mean free path λ, which isn't calculated. Correlations that make electrons heavier are left out.", "These are the figures of the magnetic order that is given, and can change much with that order."], "caution": "The crystal's structure or ground state is in some doubt; see the notes after the results.", "values": {"plasma_frequency_eV": 4.45, "rms_fermi_velocity_1e5_m_per_s": 8.34, "resistivity_times_mean_free_path_1e-16_ohm_m2": 22.6, "lowest_plasma_frequency_eV": 1.14, "highest_plasma_frequency_eV": 5.39, "resistivity_times_mean_free_path_along_best_axis_1e-16_ohm_m2": 15.6, "resistivity_times_mean_free_path_along_worst_axis_1e-16_ohm_m2": 209}, "structure": {"cell": {"a": 4.652, "c": 31.376}, "sites": [["Ba", "3a", 0, 0, 0], ["Mg", "6c", 0, 0, 0.1372], ["Mg", "6c", 0, 0, 0.4141], ["Ag", "6c", 0, 0, 0.2336], ["Zn", "3b", 0, 0, 0.5]], "relaxed_in": "r²SCAN", "starting_structure": "a calculated one from the Alexandria database"}, "ground_state": {"method": "r²SCAN", "program": "dft", "energy_above_hull_meV_per_atom": 91, "magnetic_order": "antiferromagnetic"}, "notes_on_the_results": {"notes": ["The plasma frequency is 5.39 eV in the ab plane and 1.14 along c, with a root mean square of 4.45. On their own k-mesh, these sums have 0.27 states per eV and atom at the Fermi level.", "The resistivity times λ is 15.6 × 10⁻¹⁶ Ω m² in the ab plane and 209 along c, with a harmonic mean of 22.6.", "The remaining notes are on the crystal's structure and ground state.", "Only some starts reach its moments, and DFT often gives such a metal moments that the real one lacks, so this one's may not be real."]}, "run_times": {"this_property": ["r²SCAN single point with band energies, 11 runs (16 atoms, 289 k-points, spin-polarised): from 32 s (bands at 28 k-points) to 3.9 min (bands at 484 k-points) on 16 vCPUs, summing to 24 min.", "BoltzTraP2, band interpolation and Boltzmann transport, 5 runs (16 atoms, 22 bands): from 6 s (28 irreducible k-points) to 18 s (1,169 irreducible k-points) on 4 vCPUs (AMD EPYC), summing to 67 s.", "Together these used 6.6 vCPU-hours."]}}